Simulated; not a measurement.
{"formula": "Fe7Zn", "space_group": "Fm-3m", "property": "Bader charges", "method": {"name": "r²SCAN, with Bader's analysis of the density", "program": "our DFT code", "known_error": "In our tests on over 100 crystals, our DFT code's and VASP's mean charges of an element differed by 0.01 e in the median, and by about 0.3 e at most, in perchlorates, where our DFT code's match a calculation with all the electrons."}, "notes": ["A Bader charge is not an oxidation state: in a salt it's usually smaller, and in an alloy it also counts how the atoms share the space.", "Our own script averages the atoms' charges, and gives any maximum of the density on a bond between two like atoms of a non-metal or metalloid to those atoms.", "Electrons between the atoms, as in an electride, count as an atom's unless the density has a maximum there.", "The remaining notes are on the crystal's structure and ground state.", "r²SCAN puts the magnetic metals Cr, Fe and Co too low in energy beside many of their compounds, so one that has been made can seem unstable, most of all where that element is among its competing phases.", "r²SCAN can give a metal moments that are too large, or that the real one lacks, and can choose the wrong order."], "caution": "The crystal's structure or ground state is in some doubt; see the notes after the results.", "values": {"mean_charges_e": {"Fe": 0.02, "Zn": -0.11}, "mean_basin_volumes_Å3": {"Fe": 12.1, "Zn": 12.2}}, "structure": {"cell": {"a": 7.299}, "sites": [["Fe", "4a", 0, 0, 0], ["Fe", "24d", 0, 0.25, 0.25], ["Zn", "4b", 0.5, 0.5, 0.5]], "relaxed_in": "r²SCAN", "starting_structure": "a calculated one from the Alexandria database"}, "ground_state": {"method": "r²SCAN", "program": "our DFT code", "energy_above_hull_meV_per_atom": 65, "magnetic_order": "ferromagnetic"}, "notes_on_the_results": {"notes": ["The remaining notes are on the crystal's structure and ground state.", "Another structure of this formula, one from Alexandria in space group I4/mmm, lies 47 meV per atom below the crystal."]}, "run_times": {"this_property": ["Our DFT code, r²SCAN single point with Bader charges (8 atoms, 1,024 k-points, spin-polarised): 61 s on 4 vCPUs (Intel Xeon)."]}}